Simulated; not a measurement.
{"formula": "K3CuNi2F9", "space_group": "C2/m", "property": "electric field gradients and quadrupole couplings", "method": {"name": "r²SCAN+U (U = 3 eV on Cu and 2.4 eV on Ni)", "program": "our DFT code", "known_error": "In our tests on 74 crystals, none a known magnet or with a U, 83 quadrupole couplings lay typically 10% from the measured ones, but small ones can be far off, and in four salts with nearly degenerate d orbitals Fe's Mössbauer splittings were mostly 1.6 to 3 times too large."}, "notes": ["The gradients are for atoms at rest. Vzz is the tensor's principal value of largest size. A coupling is the size of eQVzz/h, for the isotope's tabulated quadrupole moment Q (Stone, IAEA, INDC(NDS)-0833, 2021). A site's number counts its element's sites in the structure's order.", "The gradient at Ni is less sure than the known error says. In our repeats of gradients over 0.3 × 10²¹ V/m² that passed our other checks, our DFT code's and VASP's sizes differed by over a quarter at 17 of 48 sites of Ni and 12 of 44 of Ir, against 4% of all others.", "The gradients are those of the magnetic state, whose order, uneven filling of the orbitals or slight distortion can give a site a gradient or an asymmetry that the structure's symmetry forbids. Where it makes a site's atoms differ, the largest is given. An NQR line leaves out the hyperfine field of that order, which would split it.", "The remaining notes are on the crystal's structure and ground state.", "In our tests on five chlorides and bromides, the gap in r²SCAN with a U was up to 1.5 eV too narrow. We have tested no fluoride, whose gap may be several eV too narrow.", "r²SCAN+U can choose the wrong magnetic order, or give one to a crystal that really has none.", "Where Cu is beyond divalent, the gap and the moments can be false: r²SCAN with a U gave both to LaCuO₃, whose films are paramagnetic metals (Wang et al., arXiv:2504.07369, 2025).", "With a U, an order of the d orbitals can distort a crystal far more than it really does."], "caution": "The crystal's structure or ground state is in some doubt; see the notes after the results.", "values": {"sites": {"K1": {"Vzz_1e21_V_per_m2": -0.083, "asymmetry": 0.16, "isotope": "39K", "quadrupole_coupling_size_MHz": 0.121, "highest_NQR_line_MHz": 0.061}, "K2": {"Vzz_1e21_V_per_m2": -0.25, "asymmetry": 0.0, "isotope": "39K", "quadrupole_coupling_size_MHz": 0.361, "highest_NQR_line_MHz": 0.181}, "Cu": {"Vzz_1e21_V_per_m2": 29.3, "asymmetry": 0.02, "Vzz_axis": "towards a neighbouring F", "isotope": "63Cu", "quadrupole_coupling_size_MHz": 156, "highest_NQR_line_MHz": 78.0}, "Ni": {"Vzz_1e21_V_per_m2": 1.26, "asymmetry": 0.02, "isotope": "61Ni", "quadrupole_coupling_size_MHz": 4.92, "highest_NQR_line_MHz": 2.46}, "F1": {"Vzz_1e21_V_per_m2": 10.9, "asymmetry": 0.0}, "F2": {"Vzz_1e21_V_per_m2": 10.7, "asymmetry": 0.0}, "F3": {"Vzz_1e21_V_per_m2": 12.9, "asymmetry": 0.0}, "F4": {"Vzz_1e21_V_per_m2": 9.94, "asymmetry": 0.01}}}, "structure": {"cell": {"a": 9.764, "b": 5.729, "c": 6.961, "beta": 91.49}, "sites": [["K", "2a", 0, 0, 0], ["K", "4i", 0.3361, 0, 0.3325], ["Cu", "2c", 0, 0, 0.5], ["Ni", "4i", 0.3306, 0, 0.8334], ["F", "2b", 0, 0.5, 0], ["F", "4e", 0.25, 0.25, 0], ["F", "4i", 0.1564, 0, 0.668], ["F", "8j", 0.0904, 0.2549, 0.3328]], "relaxed_in": "r²SCAN+U (U = 3 eV on Cu and 2.4 eV on Ni)", "starting_structure": "a calculated one from the Alexandria database"}, "ground_state": {"method": "r²SCAN+U", "program": "our DFT code", "energy_above_hull_meV_per_atom": 7, "magnetic_order": "antiferromagnetic"}, "notes_on_the_results": {"notes": ["By Löwdin's projections, Cu's d orbitals hold 9.15 electrons, and dxy + dx²−y² − (dxz + dyz)/2 − dz² is +0.80, with z along the axis of Vzz. These counts move charge from anions to cations, so they compare only between sites with like neighbours, and to about 0.03 electron. A positive imbalance makes Vzz more positive, but uneven p orbitals, which aren't counted, often outweigh it.", "The remaining notes are on the crystal's structure and ground state.", "The crystal's relaxation began in space group P-3m1 with 15 atoms in the primitive cell, and didn't keep that symmetry.", "The electrons with a U may settle in several states, and this is the lowest that a search found in this cell."]}, "run_times": {"this_property": ["Our DFT code, r²SCAN+U single point with electric field gradients (30 atoms, 96 k-points, spin-polarised): 60 s on 16 vCPUs (Intel Xeon).", "Our DFT code, r²SCAN+U single point (30 atoms, 96 k-points, spin-polarised): 56 s on 16 vCPUs (Intel Xeon).", "Together these used 31 vCPU-minutes."]}}